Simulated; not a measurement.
{"material": "amorphous SiO₂/largely crystalline HfO₂ with an oxide layer of C", "family": "dipole layers between amorphous silica and largely crystalline hafnia", "design": {"dopant": "C", "codopant": null, "share": 50}, "added_cations_1e14_per_cm2": {"C": 7.26}, "method": "Learned potentials made this structure. NEP89 quenched the two films, and PET-MAD relaxed them, and then, with every mass set to 25 u, melted the middle of the stack at 5000 K, held it at 3200 K for 4.5 ps, cooled it to 1400 K in 9 ps and then to 100 K, and relaxed it. r²SCAN at 500 eV (PAW, Γ point, dipole correction) then relaxed it for up to 12 steps, towards 0.12 eV/Å. Atoms tagged 0 stayed where the potentials put them, and those tagged 2 moved as one body. The undoped stacks' and crystalline oxides' values were calculated beforehand in the DFT code, with the same PAW files. A threshold shift is the vacuum step of a blank, which is the same stack with a layer of HfO₂, less this stack's. In trials with C alone, no chain of bonds joined the silica to the hafnia in 12 of 16 cells. The shift of such a cell is that of two separate faces with the oxide between them, and not of a bonded gate stack. About half of the carbon was free CO₂.", "check_against_measurements": "This method missed its check: for six elements, differences between mean shifts were 0.32 V off, where 0.25 was allowed and predicting no change gives 0.44. That supports a large change's direction, and not its size. The other quantities are unchecked. No measured shift was compared for C.", "limits": "There is no silicon channel, gate metal or fixed charge, and the layer was put at the interface by hand. The potentials have no explicit long-range electrostatics. PET-MAD's energies favour large dipoles more than r²SCAN's do, so it probably exaggerates differences between layers. The slab's free faces can set its gap. The melt's height is fixed by an assumed volume for each oxide, which the added thickness mostly repeats.", "note": "This is one small glass. Its step scatters from glass to glass by 0.6 to 1.2 V, depending on the layer, so only the mean of many is a prediction. A state's shares are as the DFT code divides it among the atoms, and another division would give other shares.", "zero_of_the_shifts": "The blank only adds HfO₂ to HfO₂, which should shift nothing, yet its vacuum step lies 0.26 ± 0.05 V from that of the stack with no layer, for an unknown cause. So the zero of these shifts is unsure by about that much, and those from the blank were mostly more negative than the measured ones.", "r2SCAN": {"vacuum_step_hafnia_less_silica_eV": -0.156, "slab_gap_eV": 4.245, "highest_filled_state_shares": {"Si": 0.0, "O": 0.95, "Hf": 0.05, "C": 0.0}, "lowest_empty_state_shares": {"Si": 0.31, "O": 0.68, "Hf": 0.0, "C": 0.01}, "threshold_shift_V": -1.262, "largest_force_left_eV_per_angstrom": 0.87, "dopants": {"C": {"effective_coordination_number": 2.31, "oxygen_bond_angstrom": 1.206, "share_of_its_oxygens_on_Si": 0.16, "share_of_its_oxygens_on_Hf": 0.32}}, "Si_O_Si_bridges": 44, "oxygens_on_one_Si": 8, "O_O_bonds": 0}, "structure_from_the_learned_potentials": {"cell_angstrom": [10.5, 10.5, 30.0], "elements": "Si O O Si Si Si Si O O Si Si O Si O O O O O O Si O O Si O O O O Si O Si O Si O O O O O O Si O O O Si O Si O Si Si O Si O Si Si O O Si O O O O O O O Si O Si O O O O O O O O O Hf Hf Hf O O O Hf O Hf O Hf O Hf Hf Hf O O O Hf O O Hf Hf O O Hf Hf O O O Hf O O Hf O O Hf O O O O O Hf Hf O O Hf O O Hf O O Hf Hf O O O O O O O O O O O Hf O O O O O O O C O O O O C C O C O C O O O C O O C C O", "tags": "000110000011010101110110011001011111011101001111100011011110010010101010121212222212222122112112112121211122111211212122112212222111211211211122111111111111111111111111", "positions_angstrom": [[0.76, 0.581, 5.75], [4.452, 4.374, 7.916], [8.65, 3.185, 6.639], [6.693, 10.284, 13.329], [0.066, 5.647, 9.444], [4.683, 7.5, 6.45], [5.706, 1.906, 5.843], [0.191, 9.733, 6.457], [2.17, 0.05, 5.098], [8.631, 1.666, 6.05], [8.215, 7.478, 10.37], [5.232, 7.678, 10.727], [9.533, 9.768, 7.6], [9.434, 3.963, 12.38], [4.379, 6.017, 5.837], [9.667, 6.892, 9.975], [1.183, 1.844, 6.676], [1.308, 1.628, 10.235], [8.202, 9.556, 13.184], [8.366, 10.326, 11.724], [5.341, 3.475, 5.578], [5.536, 9.505, 12.483], [5.919, 6.318, 11.263], [3.704, 10.429, 7.353], [3.813, 7.754, 7.806], [3.349, 9.318, 11.385], [1.143, 6.282, 8.343], [9.352, 4.511, 7.243], [2.787, 3.875, 5.94], [7.902, 2.652, 17.693], [4.206, 8.718, 5.459], [6.173, 0.263, 16.495], [10.324, 10.165, 8.968], [5.232, 5.858, 12.698], [4.682, 0.85, 16.763], [9.77, 5.905, 15.156], [7.197, 1.58, 5.3], [8.231, 9.077, 10.638], [4.207, 4.73, 9.515], [7.496, 6.618, 11.535], [8.646, 0.603, 7.293], [7.124, 0.843, 12.108], [1.56, 3.396, 6.887], [2.054, 3.38, 8.432], [2.564, 7.106, 8.677], [3.434, 3.628, 10.451], [1.96, 8.621, 11.003], [2.56, 2.49, 9.675], [2.015, 8.415, 9.41], [7.62, 7.162, 7.598], [9.89, 1.242, 5.057], [4.726, 0.668, 8.383], [4.919, 9.246, 10.986], [5.303, 10.099, 9.58], [8.622, 8.436, 7.595], [0.282, 0.374, 10.354], [7.235, 7.044, 9.132], [3.729, 1.483, 9.314], [5.602, 5.111, 10.231], [9.582, 4.357, 8.839], [0.354, 4.46, 6.608], [0.83, 9.698, 11.332], [4.675, 0.869, 5.123], [4.265, 4.461, 6.292], [9.476, 0.852, 11.171], [3.661, 10.243, 5.728], [3.296, 6.053, 9.633], [8.454, 5.859, 7.014], [1.55, 7.202, 11.701], [5.608, 1.663, 7.46], [6.322, 0.047, 14.861], [6.298, 7.531, 6.711], [9.37, 2.366, 18.319], [6.558, 1.577, 24.941], [7.826, 8.625, 20.046], [5.12, 1.576, 23.415], [3.522, 1.333, 18.245], [10.375, 5.071, 23.411], [6.232, 10.324, 23.128], [9.003, 5.07, 24.879], [3.706, 6.831, 22.935], [10.37, 1.575, 23.412], [4.787, 4.973, 21.138], [5.117, 8.577, 23.42], [3.704, 10.329, 22.932], [7.705, 10.324, 24.513], [8.964, 3.315, 22.927], [3.711, 6.9, 20.759], [7.708, 6.823, 24.513], [7.708, 3.32, 24.511], [4.146, 3.169, 19.172], [1.369, 3.541, 19.587], [3.747, 8.581, 24.893], [0.928, 5.452, 19.755], [7.37, 5.948, 19.853], [8.958, 6.825, 22.928], [3.545, 10.128, 20.861], [8.968, 10.278, 20.794], [1.306, 8.576, 24.94], [10.102, 5.316, 21.214], [2.455, 6.825, 24.517], [5.812, 4.692, 19.279], [6.241, 3.324, 23.12], [10.14, 1.386, 21.187], [4.834, 2.156, 13.262], [3.124, 3.425, 20.862], [0.992, 3.323, 23.12], [6.564, 5.072, 24.94], [0.436, 1.739, 19.25], [5.183, 1.527, 21.298], [5.01, 6.884, 19.218], [2.457, 3.323, 24.514], [7.309, 1.303, 17.003], [2.278, 8.594, 21.186], [0.984, 6.825, 23.127], [4.861, 8.598, 21.302], [0.982, 10.326, 23.126], [8.825, 6.877, 20.765], [2.453, 10.326, 24.517], [8.999, 8.575, 24.883], [5.46, 4.984, 17.397], [6.638, 7.876, 18.555], [3.748, 1.576, 24.889], [3.713, 3.322, 22.931], [6.874, 5.353, 16.121], [6.233, 6.826, 23.129], [1.311, 5.073, 24.94], [10.369, 8.576, 23.413], [5.124, 5.073, 23.416], [2.244, 6.935, 19.248], [10.194, 7.047, 19.235], [10.13, 8.623, 21.287], [8.954, 10.326, 22.926], [2.322, 5.294, 21.163], [2.57, 1.455, 20.556], [6.559, 8.574, 24.943], [2.744, 9.87, 18.99], [2.911, 8.324, 15.651], [1.306, 1.579, 24.941], [5.215, 0.311, 19.515], [1.09, 8.634, 19.582], [0.328, 3.843, 15.112], [3.752, 5.074, 24.885], [8.998, 1.57, 24.886], [6.971, 3.148, 18.926], [7.159, 0.832, 20.518], [1.902, 5.28, 12.769], [7.526, 6.863, 17.18], [10.306, 4.874, 15.118], [6.318, 9.391, 17.339], [7.989, 3.812, 16.558], [5.089, 7.565, 15.458], [1.702, 1.53, 17.744], [2.821, 4.257, 16.506], [5.844, 5.506, 13.809], [10.301, 10.203, 19.216], [3.698, 1.922, 13.252], [0.909, 5.193, 10.78], [3.992, 7.938, 15.552], [7.16, 3.655, 12.064], [2.57, 1.662, 13.223], [7.046, 5.865, 14.048], [5.921, 0.908, 20.426], [2.288, 5.246, 16.801], [3.331, 3.252, 16.249], [8.296, 3.802, 12.22], [1.494, 5.855, 11.813], [5.219, 4.877, 14.696]]}, "structure_after_r2SCAN": {"cell_angstrom": [10.5, 10.5, 30.0], "elements": "Si O O Si Si Si Si O O Si Si O Si O O O O O O Si O O Si O O O O Si O Si O Si O O O O O O Si O O O Si O Si O Si Si O Si O Si Si O O Si O O O O O O O Si O Si O O O O O O O O O Hf Hf Hf O O O Hf O Hf O Hf O Hf Hf Hf O O O Hf O O Hf Hf O O Hf Hf O O O Hf O O Hf O O Hf O O O O O Hf Hf O O Hf O O Hf O O Hf Hf O O O O O O O O O O O Hf O O O O O O O C O O O O C C O C O C O O O C O O C C O", "tags": "000110000011010101110110011001011111011101001111100011011110010010101010121212222212222122112112112121211122111211212122112212222111211211211122111111111111111111111111", "positions_angstrom": [[0.76, 0.581, 5.75], [4.452, 4.374, 7.916], [8.65, 3.185, 6.639], [6.629, 10.227, 13.264], [0.037, 5.649, 9.477], [4.683, 7.5, 6.45], [5.706, 1.906, 5.843], [0.191, 9.733, 6.457], [2.17, 0.05, 5.098], [8.631, 1.666, 6.05], [8.158, 7.453, 10.409], [5.16, 7.718, 10.468], [9.533, 9.768, 7.6], [9.046, 3.724, 12.219], [4.379, 6.017, 5.837], [9.617, 6.848, 10.074], [1.183, 1.844, 6.676], [1.29, 1.617, 10.232], [8.174, 9.587, 13.163], [8.311, 10.331, 11.693], [5.341, 3.475, 5.578], [5.593, 9.355, 12.366], [5.768, 6.405, 11.178], [3.704, 10.429, 7.353], [3.813, 7.754, 7.806], [3.348, 9.375, 11.349], [1.095, 6.311, 8.371], [9.352, 4.511, 7.243], [2.787, 3.875, 5.94], [7.526, 2.52, 17.49], [4.206, 8.718, 5.459], [5.824, 0.128, 16.353], [10.32, 10.154, 8.968], [4.855, 6.133, 12.525], [4.345, 0.777, 16.53], [9.066, 5.341, 14.765], [7.197, 1.58, 5.3], [8.198, 9.059, 10.627], [4.181, 4.707, 9.514], [7.333, 6.655, 11.56], [8.646, 0.603, 7.293], [7.041, 0.824, 12.06], [1.56, 3.396, 6.887], [2.054, 3.38, 8.432], [2.55, 7.106, 8.675], [3.41, 3.611, 10.459], [1.966, 8.636, 11.001], [2.542, 2.477, 9.674], [2.022, 8.422, 9.408], [7.62, 7.162, 7.598], [9.89, 1.242, 5.057], [4.726, 0.668, 8.383], [4.904, 9.254, 10.898], [5.339, 10.143, 9.547], [8.622, 8.436, 7.595], [0.258, 0.365, 10.358], [7.25, 7.003, 9.127], [3.706, 1.473, 9.298], [5.573, 5.103, 10.233], [9.582, 4.357, 8.839], [0.354, 4.46, 6.608], [0.816, 9.692, 11.333], [4.675, 0.869, 5.123], [4.265, 4.461, 6.292], [9.437, 0.838, 11.15], [3.661, 10.243, 5.728], [3.257, 6.021, 9.61], [8.454, 5.859, 7.014], [1.608, 7.209, 11.705], [5.608, 1.663, 7.46], [6.136, 0.02, 14.734], [6.298, 7.531, 6.711], [9.033, 2.342, 18.056], [6.15, 1.464, 24.679], [7.443, 8.516, 19.77], [4.712, 1.463, 23.154], [3.152, 1.199, 18.025], [9.967, 4.958, 23.149], [5.824, 10.212, 22.867], [8.594, 4.957, 24.618], [3.298, 6.718, 22.674], [9.962, 1.463, 23.15], [4.385, 4.848, 20.896], [4.709, 8.464, 23.159], [3.296, 10.216, 22.671], [7.297, 10.212, 24.251], [8.556, 3.203, 22.666], [3.287, 6.774, 20.504], [7.3, 6.711, 24.252], [7.3, 3.208, 24.249], [3.751, 3.061, 18.915], [0.975, 3.392, 19.409], [3.338, 8.468, 24.631], [0.534, 5.309, 19.488], [6.948, 5.86, 19.653], [8.55, 6.713, 22.667], [3.139, 9.983, 20.599], [8.577, 10.163, 20.537], [0.898, 8.463, 24.678], [9.712, 5.206, 20.956], [2.047, 6.713, 24.256], [5.413, 4.578, 19.058], [5.833, 3.211, 22.858], [9.752, 1.268, 20.92], [4.209, 1.955, 13.187], [2.732, 3.3, 20.617], [0.583, 3.211, 22.858], [6.155, 4.959, 24.679], [0.06, 1.618, 18.993], [4.795, 1.449, 21.037], [4.592, 6.72, 18.967], [2.049, 3.211, 24.253], [6.961, 1.085, 16.991], [1.857, 8.474, 20.872], [0.576, 6.713, 22.865], [4.458, 8.474, 21.035], [0.574, 10.214, 22.865], [8.443, 6.763, 20.52], [2.045, 10.214, 24.255], [8.59, 8.463, 24.622], [5.046, 4.824, 17.154], [6.224, 7.718, 18.347], [3.34, 1.463, 24.628], [3.305, 3.209, 22.67], [6.453, 5.202, 15.919], [5.825, 6.714, 22.868], [0.903, 4.96, 24.679], [9.961, 8.464, 23.151], [4.716, 4.96, 23.155], [1.852, 6.799, 18.986], [9.79, 6.907, 18.974], [9.729, 8.508, 21.015], [8.546, 10.214, 22.665], [1.923, 5.173, 20.903], [2.195, 1.316, 20.27], [6.15, 8.462, 24.682], [2.396, 9.749, 18.699], [0.91, 8.282, 16.78], [0.897, 1.466, 24.68], [4.847, 0.193, 19.275], [0.667, 8.503, 19.236], [-0.151, 3.418, 15.078], [3.344, 4.962, 24.624], [8.59, 1.458, 24.624], [6.64, 3.086, 18.724], [6.774, 0.724, 20.296], [1.618, 5.336, 12.905], [7.115, 6.671, 16.995], [9.711, 4.372, 14.918], [5.878, 9.205, 17.094], [7.513, 3.561, 16.239], [2.992, 7.629, 16.014], [1.353, 1.462, 17.484], [2.257, 4.078, 16.391], [5.342, 5.885, 13.727], [9.907, 10.104, 18.944], [3.05, 1.883, 13.259], [0.892, 5.206, 10.808], [1.964, 7.947, 16.407], [6.732, 3.741, 12.542], [1.891, 1.795, 13.313], [6.377, 6.493, 14.142], [5.536, 0.806, 20.188], [1.594, 4.914, 16.876], [2.908, 3.238, 15.927], [7.888, 3.724, 12.371], [1.39, 5.884, 11.875], [4.786, 5.024, 14.462]]}, "run_times": ["melt and quench of 2 cells with the learned potential PET-MAD, 64 runs (168 atoms): 2,936 to 5,599 s each on 4 vCPUs (AMD EPYC).", "r²SCAN relaxation, 125 runs (168 atoms): 223 to 1,000 s each on 16 vCPUs (AMD EPYC, Intel Xeon).", "HSE06 single point, 3 runs (168 atoms): 396 to 629 s each on 16 vCPUs (AMD EPYC).", "r²SCAN relaxation (168 atoms): 431 s on 16 vCPUs (AMD EPYC)."]}